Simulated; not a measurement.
{"formula": "ThTiO4", "space_group": "I4_1/amd", "property": "relaxed structure and formation energy", "method": {"name": "r²SCAN", "program": "our DFT code", "known_error": "On oxides and halides in our tests, it missed measured formation enthalpies by 0.07 eV per atom and volumes by 1% on average. Its competing phases and elements may have used any of our builds. Put on one zero, their energies agreed within 0.13 meV per atom in nine of ten, but about one magnetic run in fifty ended in another state."}, "notes": ["A learned potential took the relaxation's first steps, and DFT finished it. No distortion of lower symmetry was looked for, except any that an order of spins or orbitals brings, so the crystal may be unstable against one.", "The values with spin–orbit coupling rest on a further run, with no atom moved. All the others leave it out. In our tests on ThN and ThTe, the coupling raised the formation energy by 0.01 eV per atom in our DFT code, but by 0.06 and 0.03 in VASP.", "The hull is built from a list of measured and predicted phases of these elements, in the same method. Most of those were relaxed by a learned potential and then loosely by DFT, which in a few left the potential's cell as it was.", "In our tests the cohesive energies of 22 transition metals missed by 0.4 eV per atom on average, and a compound carries its elements' errors in proportion.", "In our tests the cohesive energies of Th to Cm missed by up to 1 eV per atom.", "The formation energy is relative to fcc Th, ω-Ti (lower in r²SCAN than its usual form) and O₂ molecules.", "Our list of phases has no other structure of this formula, so none was compared.", "Thorium has no stable isotope, so this crystal is radioactive.", "In a wide-gap oxide of Ti, V, Nb, Ta, Mo or W, the gap in r²SCAN is typically 0 to 15% below the measured edge of absorption, by our tests."], "structure": {"origin_choice": 2, "cell": {"a": 7.319, "c": 6.678}, "sites": [["Th", "4a", 0, 0.75, 0.125], ["Ti", "4b", 0, 0.25, 0.375], ["O", "16h", 0, 0.0669, 0.1918]], "relaxed_in": "r²SCAN", "before_relaxation": {"source": "a calculated one, made by putting other elements into a structure from the Materials Project or the Crystallography Open Database and relaxing it with the learned potential PET-OMat", "space_group": "I4_1/amd", "origin_choice": 2, "cell": {"a": 7.354, "c": 6.723}, "sites": [["Th", "4a", 0, 0.75, 0.125], ["Ti", "4b", 0, 0.25, 0.375], ["O", "16h", 0, 0.0667, 0.1908]]}}, "values": {"formation_energy_eV_per_atom": -3.727, "energy_above_hull_meV_per_atom": 33, "cohesive_energy_eV_per_atom": 7.39, "band_gap_eV": 4.33, "gap_is_direct": false, "least_direct_gap_eV": 4.54, "density_g_per_cm3": 6.38, "volume_Å3_per_atom": 14.91, "magnetic_order": "none", "formation_energy_with_spin_orbit_eV_per_atom": -3.727, "band_gap_with_spin_orbit_eV": 4.25, "least_direct_gap_with_spin_orbit_eV": 4.39, "dimensions_of_bonding": 3, "is_polar": false, "nearest_neighbours_Å": {"Ti–O": 1.81, "Th–O": 2.36}, "neighbours": {"Th": "8 O (4 at 2.36 and 4 at 2.50 Å)", "Ti": "4 O at 1.81 Å [TiO₄ tetrahedron, angles 95 to 117°]", "O": "1 Ti at 1.81 Å and 2 Th at 2.36 and 2.50 Å"}, "shortest_distances_of_other_pairs_Å": {"Th–Ti": 3.34}, "lowest_mixture_of_other_formulas": [{"formula": "ThO2", "space_group": "Fm-3m", "share_of_atoms": 0.5, "formation_energy_eV_per_atom": -4.194, "structure_is_from": "the Materials Project"}, {"formula": "TiO2", "space_group": "I4_1/amd", "share_of_atoms": 0.5, "formation_energy_eV_per_atom": -3.326, "structure_is_from": "the Materials Project"}], "energy_above_that_mixture_meV_per_atom": 33}, "notes_on_the_results": {"notes": ["Through its 8 O, Th shares edges with 4 Th and 2 Ti, and corners with 4 Ti. Through its 4 O, Ti shares edges with 2 Th, and corners with 4 Th.", "The TiO₂ in the mixture lies 14 meV per atom below its usual form, which is in space group P4_2/mnm (COD 9001681).", "The relaxed crystal is itself among the listed phases, one from Alexandria.", "No moments survive from a start with parallel spins.", "The band gap is indirect, from the zone-boundary point k = (0.5, 0, 0.5) to Γ. The least direct gap lies at Γ. Here k is in the reciprocal axes of the conventional cell."]}, "run_times": {"relaxation_and_ground_state": ["The learned potential PET-MAD, first guess at the structure, which DFT may not use (12 atoms): 15 s on 4 vCPUs (AMD EPYC).", "Our DFT code, r²SCAN single point, 3 runs (12 atoms): from 6 s (4×4×4 k-mesh, spin-polarised) to 7 s (6×6×6 k-mesh) on 4 vCPUs, summing to 19 s.", "Our DFT code, r²SCAN relaxation (12 atoms, 4×4×4 k-mesh, 5 steps): 7 s on 4 vCPUs (Intel Xeon 6975P-C).", "Our DFT code, r²SCAN single point with band energies, 2 runs (12 atoms, 4×4×4 k-mesh): 10 s (bands at 22 k-points) and 13 s (bands at 60 k-points) on 4 vCPUs (Intel Xeon).", "Our DFT code, r²SCAN+SOC single point with band energies (12 atoms, 32 k-points, bands at 10 k-points): 20 s on 4 vCPUs (Intel Xeon).", "Together these used 5.6 vCPU-minutes."]}}